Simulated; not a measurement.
{"formula": "Ta2GaC", "space_group": "R3m", "property": "electric field gradients and quadrupole couplings", "method": {"name": "r²SCAN", "program": "dft", "known_error": "In our tests on 74 crystals, 83 quadrupole couplings of various elements lay typically 10% from the measured ones, and within 25% four times in five, though small ones can be far off."}, "notes": ["The gradients are for atoms at rest. Vzz is the tensor's principal value of largest size. A coupling is the size of eQVzz/h, for the isotope's tabulated quadrupole moment Q (Stone, IAEA, INDC(NDS)-0833, 2021). A site's number counts its element's sites in the structure's order.", "Spin–orbit coupling is left out, which can move the gradients at and beside Ta. In our tests it moved some heavy elements' by next to nothing, and Bi's in Bi₂Se₃ by over half."], "caution": "Some of these results are doubtful; see the notes after them.", "values": {"sites": {"Ta1": {"Vzz_1e21_V_per_m2": 10.1, "asymmetry": 0.0, "isotope": "181Ta", "quadrupole_coupling_size_MHz": 774, "highest_NQR_line_MHz": 166}, "Ta2": {"Vzz_1e21_V_per_m2": 11.8, "asymmetry": 0.0, "isotope": "181Ta", "quadrupole_coupling_size_MHz": 908, "highest_NQR_line_MHz": 195}, "Ga": {"Vzz_1e21_V_per_m2": -13.0, "asymmetry": 0.0, "Vzz_axis": "along c", "isotope": "69Ga", "quadrupole_coupling_size_MHz": 53.6, "highest_NQR_line_MHz": 26.8}, "C": {"Vzz_1e21_V_per_m2": 0.2, "asymmetry": 0.0}}}, "structure": {"cell": {"a": 3.087, "c": 20.558}, "sites": [["Ta", "3a", 0, 0, 0], ["Ta", "3a", 0, 0, 0.2117], ["Ga", "3a", 0, 0, 0.4382], ["C", "3a", 0, 0, 0.6061]], "relaxed_in": "r²SCAN", "starting_structure": "a calculated one from the Alexandria database"}, "ground_state": {"method": "r²SCAN", "program": "dft", "energy_above_hull_meV_per_atom": 0, "magnetic_order": "none"}, "notes_on_the_results": {"notes": ["By Löwdin's projections, Ga's p orbital along the axis of Vzz holds 1.00 electrons, and the two across it 0.67 each on average. These counts move charge from anions to cations, so they compare only between sites with like neighbours, and to about 0.03 electron. In our tests such counts followed large changes of a gradient, but not always those of about 10%.", "At Ta1, Ta2 and C, a coarser mesh of k-points may change the gradient by up to a quarter, or by 0.04 × 10²¹ V/m² where it is small."]}, "run_times": {"this_property": ["r²SCAN single point with electric field gradients (4 atoms, 21,168 k-points): 28 s on 16 vCPUs (Intel Xeon).", "r²SCAN single point with electric field gradients (4 atoms, 7,744 k-points): 37 s on 4 vCPUs (AMD EPYC).", "r²SCAN single point (4 atoms, 4,624 k-points): 36 s on 4 vCPUs (AMD EPYC).", "Together these used 12 vCPU-minutes."]}}